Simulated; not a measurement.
{"formula": "Be2Te7Cl6", "space_group": "Pnnm", "property": "point defect", "of": {"defect": "F on Cl's site", "site": ["Cl", "4g", 0.2437, 0.9136, 0]}, "method": {"name": "r²SCAN+rVV10 supercell at one k-point, searched from several starting structures in PBEsol, corrected for its size, and set against HSE06's band edges", "program": "VASP 6.6.1, with our DFT code for the band edges and the permittivity, and pydefect 0.10.1 for the correction"}, "notes": ["An electron that might trap itself beside it wasn't sought. Only the nearest neighbours are listed, so longer bonds may be left out.", "The remaining notes are on the crystal's structure and ground state.", "The gap in r²SCAN+rVV10 is typically 20 to 30% too narrow, by our tests.", "With spin–orbit coupling a gap in r²SCAN+rVV10 is usually too narrow, so it needn't be nearer the real one than the gap without."], "caution": "Some of these results are doubtful; see the notes after them.", "values": {"stable_charges": null, "transition_levels": null, "formation_energy_with_fermi_level_at_valence_band_top_eV": null, "formation_energy_with_fermi_level_in_mid_gap_eV": null}, "structure": {"cell": {"a": 5.427, "b": 9.772, "c": 16.58}, "sites": [["Be", "4e", 0, 0, 0.0803], ["Te", "2c", 0, 0.5, 0], ["Te", "4f", 0, 0.5, 0.2408], ["Te", "8h", 0.1689, 0.1105, 0.3699], ["Cl", "4g", 0.2437, 0.9136, 0], ["Cl", "8h", 0.143, 0.1508, 0.1453]], "relaxed_in": "r²SCAN+rVV10", "starting_structure": "a measured one from the Crystallography Open Database"}, "ground_state": {"method": "r²SCAN+rVV10", "program": "our DFT code", "energy_above_hull_meV_per_atom": 0, "magnetic_order": "none"}, "notes_on_the_results": {"notes": ["Charges from +2 to −4 were calculated, in a supercell of 60 atoms whose images lie 10.9 Å apart. There, at one mean-value k-point, away from Γ, VASP relaxed 23 defect structures with PBEsol, and then, with r²SCAN+rVV10, the best at each charge that the defect held. A relaxation stops, often at its first step in the second functional, once it is predicted to gain under 4 meV more in the first or 8 meV in the second, and that gain is counted. One that runs out of steps may have up to 50 meV left. The size correction (after Kumagai and Oba) uses a static permittivity taken as 10.2 to 19.2 by axis. In our DFT code's perturbation theory with r²SCAN a polar vibration is too near zero in frequency to fix the permittivity, and that vibration is taken as real and very soft. Of two sites it is on the one that is lowest at a charge of 0, by 0.40 eV in PBEsol. Its other charges were started only there, and on another site its levels may differ.", "The band edges are HSE06's, by our DFT code, 1.8 eV apart. Aligned by the mean electrostatic potential, HSE06's valence-band top lies 0.28 eV below r²SCAN+rVV10's, and its conduction-band bottom 0.18 eV above r²SCAN+rVV10's, whose gap is 1.34 eV with the supercell's settings. These values leave out spin–orbit coupling, which narrows the ground state's gap by 0.16 eV. Unless it is said below, a deep level stays put while those edges move, so its depth changes by that edge's shift.", "The defect's levels aren't settled, since at a charge of −4 the whole cell rearranged. Started from the same rearrangement, the perfect supercell gains nothing that matters in PBEsol, so the rearrangement is the defect's own, and reaches too far for this cell.", "The study goes on without counting those runs of the defect, so none of the numbers below is settled. That leaves no calculated state at a charge of −4, though one there may be stable. It may lie far lower, so any formation energy below may be far too high, and any charge beyond those that were calculated is a guess. The states that are counted give no level in the gap. But one of the defect's orbitals is on the border between those that move with their band edge and those that don't, which leaves its acceptor level and its deepest level unsettled.", "At a charge of 0, it has 2 Be at 1.58 Å, where Cl had 2 Be at 2.06 Å, and lies 0.6 Å off the site.", "Formation energy, not settled: 0.16 eV with the Fermi level in mid-gap (0.16 eV at the valence-band top and 0.16 eV at the conduction-band bottom), with chemical potentials, counted from the elements at 0 K, of −3.80 eV for F and −1.07 eV for Cl, in equilibrium with elemental Te, solid BeCl₂ from the Materials Project and solid BeF₂ from the Materials Project. By these energies the crystal can't form from Cl₂ at 1000 K and 1 bar (−1.20 eV for Cl), so the growth that needs the least of that gas is taken, whether or not it is the best.", "At a charge of +2 and −4 at least one starting structure didn't settle, or rearranged the whole cell, and is left out.", "These further numbers aren't settled. A state at a charge of −4 isn't counted, since the whole cell rearranged. If it is counted, then by r²SCAN+rVV10's own states, at +2, +1, 0, −2, −3 and −4, (0/−4) lies 0.21 eV below the conduction-band bottom. At a charge of +1 the search for a trapped hole found one that is bound by 0.02 eV, but only 17% of it lies on its leading atom. The distortion that traps the hole costs 0.33 eV, so that its light would peak at 1.45 eV.", "The remaining notes are on the crystal's structure and ground state.", "The ground state's band edges weren't searched for again with spin–orbit coupling, so its gap with that may be too wide."], "on_the_method": {"known_error": "This sort of defect wasn't checked systematically, but donors' levels deeper than 0.1 eV were 0.4 eV from measured ones on average, and anion vacancies' 0.6 eV; formation energies were 0.5 eV off for Schottky and Frenkel pairs, nearly all in halides, and a like calculation of neutral oxygen vacancies was 0.8 eV off."}}, "run_times": {"this_property": ["Our DFT code, r²SCAN single point (30 atoms, 12 k-points): 20 s on 4 vCPUs (AMD EPYC).", "Our DFT code, r²SCAN single point (30 atoms, 48 k-points): 16 s on 16 vCPUs (AMD EPYC).", "Our DFT code, r²SCAN single point with band energies, 5 runs (30 atoms): from 13 s (12 k-points, bands at 15 k-points) to 25 s (12 k-points, bands at 28 k-points) on 16 vCPUs, summing to 1.8 min.", "Our DFT code, HSE06 single point with band energies (30 atoms, 8 k-points, bands at 3 k-points): 3.0 min on 32 vCPUs (Intel Xeon).", "Our DFT code, r²SCAN DFPT Γ-point phonons, permittivity and Born charges with their ground state (30 atoms, 24 k-points, further k-points of its own for the field's response): 2.6 min on 16 vCPUs (AMD EPYC).", "Our DFT code, r²SCAN DFPT Γ-point phonons with their ground state (30 atoms, 72 k-points): 9.0 min on 16 vCPUs (Intel Xeon).", "pydefect, finite-size charge corrections, 40 runs: 2 to 8 s each on 4 vCPUs (Intel Xeon), summing to 2.1 min.", "Its runs, timed or not, include those on the perfect crystal, and any on an element, but not those behind its hull of competing phases."]}}